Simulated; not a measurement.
{"formula": "Y5Ni2Ga", "space_group": "I4/mcm", "property": "magnetic moments under pressure", "method": {"name": "r²SCAN, from cells of slightly less and more volume with the shape and atoms relaxed, at 0 K", "program": "dft", "known_error": "In our tests of r²SCAN on three strongly magnetic metals, the net moment's fall with pressure was within 12% of the measured one in two of them, but three times too small in YFe₂, and in 29 crystals whose d ln m/d ln V was 1 or more, another meta-GGA found no magnetic order in half, and typically differed by a factor of two in the rest."}, "caution": "The crystal's structure or ground state is in some doubt; see the notes after the results.", "structure": {"cell": {"a": 7.609, "c": 13.082}, "sites": [["Y", "4c", 0, 0, 0], ["Y", "16l", 0.1625, 0.6625, 0.1392], ["Ni", "8h", 0.3764, 0.8764, 0], ["Ga", "4a", 0, 0, 0.25]], "relaxed_in": "r²SCAN", "starting_structure": "a calculated one from the Alexandria database"}, "values": {"log_moment_slope_with_log_volume": 2.05, "hydrostatic_bulk_modulus_GPa": 61.8}, "ground_state": {"method": "r²SCAN", "program": "dft", "energy_above_hull_meV_per_atom": 25, "magnetic_order": "ferromagnetic", "kind_of_order_is_decided_in_this_method": false}, "notes_on_the_results": {"notes": ["With 2% less and more volume (steps of 0.02 in ln V), and the shape and atoms relaxed, in the same magnetic order, the pressure changes by +1.28 and −1.19 GPa, which is a bulk modulus of 61.8 GPa. Each 1% of volume changes a by 0.29% and c by 0.43%.", "The integral of the spin density's size, which is 0.10 μB per atom, changes by −3.44% when squeezed and by +4.74% when stretched, so d ln m/d ln V is 2.05. The net moment changes by +0.047 and −0.056 μB per formula unit.", "The remaining notes are on the crystal's structure and ground state.", "The magnetic order is undecided, since the lowest states are too close to rank with confidence. DFT often gives a metal weak moments that the real one lacks, so this one's may not be real."]}, "run_times": {"this_property": ["r²SCAN relaxation in a fixed cell, 5 runs (16 atoms, 245 k-points, spin-polarised): from 22 s (1 step) to 2.0 min (4 steps) on 16 vCPUs, summing to 5.0 min."]}}